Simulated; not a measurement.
{"formula": "MgAl2SiN4", "space_group": "I-42m", "property": "point defect", "of": {"defect": "Sc on Mg's site"}, "method": {"name": "r²SCAN supercell at one k-point, searched from several starting structures in PBEsol, corrected for its size, and set against HSE06's band edges", "program": "VASP 6.6.1, with our DFT code for the band edges and the permittivity, and pydefect 0.10.1 for the correction"}, "notes": ["Charges from +1 to −1 were calculated, in a supercell of 80 atoms whose images lie 9.5 Å apart. There, at one mean-value k-point, away from Γ, VASP relaxed ten defect structures with PBEsol, and then, with r²SCAN, the best at each charge that the defect held. A relaxation stops, often at its first step in the second functional, once it is predicted to gain under 4 meV more in the first or 8 meV in the second, and that gain is counted. One that runs out of steps may have up to 50 meV left. The size correction (after Kumagai and Oba) uses a static permittivity of 7.8 to 8.6 by axis.", "Aligned by the mean electrostatic potential, HSE06's valence-band top lies 0.69 eV below r²SCAN's, and its conduction-band bottom 0.01 eV below r²SCAN's, whose gap is 3.80 eV with the supercell's settings. Unless it is said below, a deep level stays put while those edges move, so its depth changes by that edge's shift.", "Where Sc has a partly filled d or f shell, its levels are less sure, since r²SCAN misplaces such a shell.", "The remaining notes are on the crystal's structure and ground state.", "The gap in r²SCAN is typically 20 to 30% too narrow, by our tests."], "caution": "Some of these results are doubtful; see the notes after them.", "structure": {"cell": {"a": 4.466, "c": 8.417}, "sites": [["Mg", "2a", 0, 0, 0], ["Al", "4d", 0, 0.5, 0.25], ["Si", "2b", 0, 0, 0.5], ["N", "8i", 0.2211, 0.2211, 0.3737]], "relaxed_in": "r²SCAN", "starting_structure": "a calculated one from the Alexandria database"}, "values": {"host_band_gap_eV": 4.48, "stable_charges": [1, 0], "further_charges_may_be_stable": true, "transition_levels": [{"charges": "+1/0", "above_valence_band_eV": 4.05, "below_conduction_band_eV": 0.43, "kind": "electron localised at the defect"}], "formation_energy_with_fermi_level_at_valence_band_top_eV": {"+1": -2.23, "0": 1.82}, "formation_energy_with_fermi_level_in_mid_gap_eV": 0.02, "growth_for_these_energies": {"favours_the_defect": "most", "chemical_potentials_from_elements_at_0_K_eV": {"Sc": -2.12, "Mg": -0.99}, "in_equilibrium_with": ["the phases into which the crystal would decompose, in its place", "elemental Si", "solid MgSiN₂ from the Materials Project", "solid ScN from the Materials Project", "solid Si₃N₄ from the Materials Project"]}, "unpaired_electrons": {"+1": 0, "0": 1}, "capture_of_a_carrier": {"charge_before": 0, "captures": "hole", "zero_phonon_line_eV": 4.05, "relaxation_energy_eV": 0.73, "mean_phonon_energy_meV": 81, "huang_rhys_factor": 8.9, "classical_barrier_to_nonradiative_capture_eV": 3.8, "emission_peak_if_radiative_eV": 3.32, "emission_width_at_300_K_eV": 0.6}}, "ground_state": {"method": "r²SCAN", "program": "our DFT code", "energy_above_hull_meV_per_atom": 43, "magnetic_order": "none"}, "notes_on_the_results": {"notes": ["At the level (+1/0) the electron is localised on a single Sc (one with 4 N neighbours). Its energy is taken from the orbital that it fills, in the distorted cell with that orbital empty, since r²SCAN would spread it out, and moves with the conduction-band bottom from r²SCAN to HSE06. It isn't known whether the defect can turn negative, since no starting structure put a second electron into the first one's distortion.", "At a charge of +1, it has 4 N at 2.07 Å, where Mg had 4 N at 2.06 Å. At a charge of 0 the defect has the localised electron. 68% of its orbital is on one Sc. The Sc's 4 bonds to N, of 2.07 Å, lengthen by between 0.01 and 0.12 Å.", "These energies put the crystal 43 meV per atom above its competing phases of other formulas, so it is taken as level with them, which narrows the chemical potentials' range or fixes them.", "At a charge of 0 the defect can capture a hole from the valence-band top, which frees 4.05 eV. The atoms then move, by 1.1 amu^½ Å in mass-weighted distance, and give 0.73 eV to phonons, so the emission peaks at 3.32 eV. Of that relaxation, 0.24 eV is the correction for the cell's size, mostly for the ions' polarisation beyond it. The motion and its forces are only those within the cell. By the forces that set off that motion, the phonons' mean energy is 81 meV, and so the Huang–Rhys factor is 8.9. That makes the band 0.57 eV wide at half its height in the cold, and 0.60 eV at 300 K. The two states' parabolas cross 3.8 eV up, which is the classical barrier to capture without light. Any error in HSE06's gap passes into these energies. Stiff modes rule the phonons' mean energy, so the Huang–Rhys factor is a lower bound. The hole is taken from its band's edge, though by this method it first traps itself in this crystal, by 0.37 eV, which would lower the zero-phonon line by as much. In our tests in GaN, this method's emission peaks were 0.15 to 0.9 eV too low.", "With the Fermi level at the valence-band top, the formation energy is 7.36 eV at a charge of −1. By these runs that charge is never stable, and in a larger cell the defect may not keep it.", "N₂ is taken as no richer than at 1000 K and 1 bar, and all else is at 0 K. With the Fermi level less than 2.23 eV above the valence-band top its energy is below zero, so it would form until it had pushed the Fermi level back.", "Only the nearest neighbours are listed, so longer bonds may be left out. HSE06 often makes so wide a gap too narrow, by a few tenths of an eV or, in the widest, by over 2 eV, so levels may lie further from one edge or both than is given, and one just inside the true gap may be missed. The edges' error also passes into the formation energies of charged states, and of those with a shallow or localised carrier."], "on_the_method": {"known_error": "Twenty donors' levels were 0.15 eV from measured ones on average, but the seven deeper than 0.1 eV were 0.4 off and the worst 1.4; formation energies were 0.5 eV off for Schottky and Frenkel pairs, nearly all in halides, and a like calculation of neutral oxygen vacancies was 0.8 eV off."}}, "run_times": {"this_property": ["Our DFT code, r²SCAN single point (8 atoms, 5×5×5 k-mesh): 6 s on 4 vCPUs (AMD EPYC).", "Our DFT code, HSE06 single point with band energies (8 atoms, 75 k-points, bands at 4 k-points): 20 s on 16 vCPUs (AMD EPYC).", "Our DFT code, r²SCAN single point with band energies (8 atoms, 245 k-points, bands at 4 k-points): 7 s on 4 vCPUs (AMD EPYC).", "Our DFT code, r²SCAN DFPT Γ-point phonons, permittivity and Born charges with their ground state (8 atoms, 5×5×5 k-mesh, further k-points of its own for the field's response): 16 s on 4 vCPUs (Intel Xeon 6975P-C).", "pydefect, finite-size charge corrections, 17 runs: 2 to 4 s each on 4 vCPUs (AMD EPYC), summing to 41 s.", "Its runs, timed or not, include those on the perfect crystal, and any on an element, but not those behind its hull of competing phases."]}}